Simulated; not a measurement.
{"formula": "K2PdAs2", "space_group": "Cmcm", "property": "surface energy and band edges", "of": {"face": "(1 0 0)", "termination": "As, with K2Pd at 1.20 Å beneath it as cut"}, "method": {"name": "r²SCAN+rVV10 on a slab, with HSE06 for the band edges that are marked so", "program": "dft", "known_error": "In our tests on ten faces, ionisation energies were on average 0.4 eV off in HSE06 and 0.8 in r²SCAN, and up to 1.1 and 1.7 too low (MgO), and seven faces' affinities 0.3 and 0.4 eV off on average, and up to 0.9 and 1.2; the surface energy is untested."}, "notes": ["The band edges are the crystal's own, and leave out the face's states in the gap.", "The slab is bare and stoichiometric. A learned potential (PET-OMat) chose its cut and starting positions, from which r²SCAN+rVV10 relaxed it, with its middle held. A reconstruction may have been missed."], "caution": "Some of these results are doubtful; see the notes after them.", "values": {"surface_energy_J_per_m2": 0.48, "ionisation_energy_eV": 3.18, "electron_affinity_eV": 2.34, "ionisation_energy_hse06_eV": 3.56, "electron_affinity_hse06_eV": 2.03, "gap_at_face_eV": 0.14, "filled_surface_states_above_valence_top_eV": 0.44, "empty_surface_states_below_conduction_bottom_eV": 0.25, "tensile_surface_stress_averaged_over_directions_N_per_m": 0.2, "outer_atoms_move_out_from_slab_middle_A": {"As": -0.1}}, "structure": {"cell": {"a": 6.437, "b": 14.308, "c": 5.954}, "sites": [["K", "4c", 0, 0.2046, 0.25], ["K", "4c", 0, 0.5821, 0.25], ["Pd", "4a", 0, 0, 0], ["As", "8g", 0.1871, 0.8869, 0.25]], "relaxed_in": "r²SCAN+rVV10", "starting_structure": "a calculated one from the Materials Project", "slab": {"atoms": 60, "thickness_A": 19.3, "surface_cell": {"a": 5.95, "b": 14.31, "gamma": 90.0}}}, "ground_state": {"method": "r²SCAN+rVV10", "program": "dft", "energy_above_hull_meV_per_atom": 0, "magnetic_order": "none"}, "notes_on_the_results": {"notes": ["HSE06 was run on a mesh that is coarse for a slab with no gap, so its band edges are less sure.", "The cut breaks 18.8 K–As (3.30 to 3.62 Å) bonds per nm², besides 4.7 K–K (3.66 Å) contacts, for the two new faces together.", "The remaining notes are on the crystal's structure and ground state.", "At its size, the gap in r²SCAN+rVV10 is typically 20 to 40% too narrow, by our tests, and can be under half the real one."]}, "run_times": {"this_property": ["The learned potential PET-OMat, first guess at the structure, which DFT may not use (10 atoms): 15 s on 4 vCPUs (AMD EPYC).", "The learned potential PET-OMat, screening and relaxations of candidate slabs, 4 runs (at most 128 atoms): from 54 s (1 face) to 4.5 min (13 faces) on 16 vCPUs (AMD EPYC), summing to 8.9 min.", "r²SCAN+rVV10 relaxation in a fixed cell, 3 runs (cell with vacuum): from 54 s (20 atoms, 16 k-points, 4 steps) to 3.3 min (40 atoms, 8 k-points, 6 steps) on 4 vCPUs (Intel Xeon), summing to 6.7 min.", "r²SCAN+rVV10 relaxation in a fixed cell, 3 runs (cell with vacuum): from 24 s (30 atoms, 16 k-points, 2 steps) to 2.2 min (60 atoms, 21 k-points, 7 steps) on 16 vCPUs (Intel Xeon), summing to 3.5 min.", "r²SCAN+rVV10 relaxation in a fixed cell (40 atoms, 21 k-points, cell with vacuum, 2 steps): 4 s on one H100 GPU.", "r²SCAN+rVV10 single point, 9 runs: from 8 s (10 atoms, 135 k-points) to 2.9 min (10 atoms, 850 k-points) on 4 vCPUs, summing to 8.6 min.", "r²SCAN+rVV10 single point, 7 runs (cell with vacuum): from 16 s (30 atoms, 9 k-points) to 3.2 min (50 atoms, 50 k-points) on 16 vCPUs, summing to 7.9 min.", "r²SCAN+rVV10 single point with band energies, 3 runs (cell with vacuum): from 63 s (30 atoms, 25 k-points, bands at 22 k-points) to 1.7 min (60 atoms, 40 k-points, bands at 18 k-points) on 16 vCPUs, summing to 4.5 min.", "r²SCAN+rVV10 single point with band energies, 2 runs (10 atoms, bands at 1 k-point): 6 s (75 k-points) and 7 s (90 k-points) on 4 vCPUs (AMD EPYC).", "HSE06 single point with band energies (10 atoms, 75 k-points, bands at 5 k-points): 24 s on 16 vCPUs (Intel Xeon).", "HSE06 single point, 3 runs (cell with vacuum): from 36 s (20 atoms, 9 k-points) to 6.2 min (40 atoms, 8 k-points) on 16 vCPUs (Intel Xeon), summing to 8.6 min.", "Together these used 10 vCPU-hours and 4 s of an H100.", "These runs were for 4 cuts of its faces together."]}}